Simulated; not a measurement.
{"reaction": "[MoO₂Cl₂(H₂O)₂] + e⁻ ⇌ [MoOCl₂(OH)₂(H₂O)]⁻", "what": "Reduction of Mo(VI) with 2 × chloride, at a net charge of 0, to Mo(V), with no proton", "ligand": {"name": "chloride", "as_a_neutral_molecule": "HCl", "SMILES_without_its_movable_protons,_and_with_its_donors_numbered": "[Cl-:1]"}, "about": "An equilibrium in water at 25 °C and infinite dilution, of the sort that decides what wet etches, cleans and polishes dissolve and keep in solution. A complex here has one central atom, and is given in its lowest form found, with whatever number of bound waters that has. Ions and ligands are crossed to fill series, so many of these species would really precipitate, polymerise or react further, or form too slowly to be seen, and none of that is considered.", "series": ["Reduction of M(VI) with 2 × chloride, at a net charge of 0, to M(V), with no proton", "Reduction of Mo(VI) with 2 × L, at a net charge of 0, to Mo(V), with no proton", "Reduction of Mo(VI) with n × chloride, at a net charge of 0, to Mo(V), with no proton", "Reduction of Mo(VI) with 2 × chloride, at a net charge of q, to Mo(V), with no proton"], "method": {"solvent": "There are two models of the water, both inside a continuum. The fuller one gives each solute 12 explicit outer waters, beyond any that are bound to its centre. The other has no outer waters. The continuum has no hydrogen bonds, and hydrates small or highly charged ions too weakly, so without outer waters a reaction that neutralises charge is often too favourable by many powers of ten.", "structures": "The learned potential OrbMol-v2, with a cheap continuum and corrections from DFT, searched the number of bound waters, the donors, the protons' places, the shape and the conformation. The lowest forms were then relaxed in B3LYP-D4 by PySCF, in C-PCM water with SMD's radii, with def2-SVP on H to F, def2-TZVP on heavier atoms (less the main groups' f functions), and diffuse functions on N, chalcogens and halogens. They were ranked by their free energy in ωB97M-V, the main method, less 8 kJ/mol for each bound water, which is our estimate of its gain from outer waters. The lowest was given outer waters, as were any close second and any likely form with one or two more bound waters, which may last only among outer ones. The lowest of those was then taken, by that method and the potential's vibrations, or by DFT's own where those were in doubt. It's used in every method. The model with no outer waters uses the form from which that cluster was begun, which needn't be its own lowest. Except under its clusters, a species is described below as it is with no outer waters.", "outer_waters": "The learned potential searched about 250 arrangements of the outer waters on that form, and B3LYP-D4 relaxed the whole of the likeliest cluster in which the solute keeps its protons and ligands. Its vibrations are from one-sided differences of DFT's forces, less the potential's estimate of their anharmonic error. A solute X has the chemical potential of X(H₂O)₁₂, less that of (H₂O)₁₂ at a twelfth of the liquid's concentration. One minimum so stands for the liquid's many arrangements. Bound waters may come off as it relaxes, which leaves more than 12 outer ones, and those further ones are subtracted at water's own chemical potential. The solute's conformation isn't searched again among the waters, so it may keep an inner hydrogen bond that they would really open. A free ligand, or an ion with only water's ligands, usually has the mean of two or three independent searches. Any CCSD(T) value with outer waters is ωB97M-V's, plus what CCSD(T) changes in the reaction without them, in which each proton is for this counted as H₃O⁺ less H₂O. There is none if a species has another form among the waters.", "free_energies": "All methods share the terms for nuclear motion: a rigid rotor with B3LYP-D4's unscaled harmonic vibrations, from differences of its forces, with Grimme's free-rotor entropy for modes under about 100 cm⁻¹. Small imaginary wavenumbers, which waters' nearly free turns often give, count as real. The terms include the spin's multiplicity and the symmetry number, which for a complex and its clusters is that of its donors on the nearest ideal polyhedron, halved if it's chiral and its ligand isn't. A linear complex has the whole molecule's, if that is larger. Other forms, conformers and orbital degeneracy aren't counted. Solutes are at 1 mol/L, and water is the pure liquid.", "stand_ins": "So it searched again, with a closed-shell element standing in for the centre, for the outer waters of [MoO₂Cl₂(H₂O)₂], and for the forms and outer waters of [MoOCl₂(OH)₂(H₂O)]⁻. DFT relaxed both results with the real element, and the second was taken if it was clearly lower or a new form.", "energies": "Final energies are single points by PySCF, in the def2-TZVPD basis with density fitting, in SMD's continuum of water at 25 °C, with SMD18's radii for Br and I and at least 2 Å for each metal. Elements past Kr have def2's scalar-relativistic core potentials, and there is no other relativity, no spin–orbit coupling and no counterpoise correction. The second continuum is C-PCM, with 1.2 times the van der Waals radii (1.32 Å for H, and at least 2.4 Å for metals) and no surface tensions. The values in a vacuum are on the same structures. There most ions with two or more negative charges don't bind their last electrons, which only the basis holds in. Open shells are unrestricted. Several fillings of the centre's open shell were tried where its levels lie close.", "water": "With outer waters, a water molecule's chemical potential is the step from (H₂O)₁₂ to (H₂O)₁₃, by the means of about 16 searches of each. Without them, it's that of one molecule in the continuum, at 55.34 mol/L.", "protons": "With outer waters, the proton's chemical potential is calculated, as the step from (H₂O)₁₂ to H⁺(H₂O)₁₂. Without them it isn't calculated: its hydration free energy is −1112.5 kJ/mol, which Tissandier and colleagues derived from measurements (as given by Kelly, Cramer and Truhlar, J. Phys. Chem. B 111, 408).", "electrons": "The electron is at the standard hydrogen electrode, with H₂ gas at 1 bar calculated in the same method.", "properties": "Charges, spins and Wiberg's bond orders are of ωB97M-V's orbitals in SMD, in intrinsic atomic orbitals that are built on the free atoms' Hartree–Fock orbitals. The frontier levels are that calculation's too, where the lowest empty one is often a diffuse state, and the dipole is about the centre of mass.", "tests": "Of 464 species that were searched again with twice the starts, 13 came out over 14 kJ/mol lower with outer waters, which is 2.5 powers of ten in a constant, and 13 as much higher. The largest fall was 25 kJ/mol. Of 925 searches of outer waters on ions that had several, 1 ended over 25 kJ/mol above their middle one, or the lower of two. Such a stray is left out, but wouldn't be noticed in a complex with a ligand, which nearly always has only one. In 189 reactions with no outer waters, ωB97M-V/def2-QZVPPD was 2.9 kJ/mol from the main method on average (4.2% of their free energies' mean size). In 189 reactions with no outer waters, ωB97M-V by Psi4 was 0.9 kJ/mol from the main method on average (1.3% of their free energies' mean size).", "runs": "The runs below include those on rival forms, whose warnings needn't apply to the forms that are used."}, "results": [{"model": "with 12 outer waters", "equation": "[MoO₂Cl₂(H₂O)₂] + e⁻ ⇌ [MoOCl₂(OH)₂(H₂O)]⁻", "known_error": "Against 76 potentials that were measured, or follow from measured constants, ωB97M-V's values with 12 outer waters were 0.20 V off on average (34% of their mean size), with a mean error of +0.12. The other methods' average misses were: PBE0-D3(BJ) 0.19, r²SCAN-D4 0.31, CCSD(T) 0.08 (on 12). Between like-charged cases that differ only in the ion or the ligand, the 104 changes were off by 35% of their measured mean size, and 96% of the 83 of 0.2 V or more had the right sign. Within one oxidation state, the 46 changes were off by 14% of their measured mean size, and 100% of the 35 of 0.2 V or more had the right sign. The check of ωB97M-V, whose marks were 0.3 V, 50% and 85%, was passed. For the 5 with this case's charges, the mean error was +0.05, with a standard deviation of 0.33. For the 6 with this ligand, the mean error was +0.02, with a standard deviation of 0.19. Too few have this ion to give an error for those.", "scatter": "Independent searches of one solute's outer waters scatter by about 6 kJ/mol, which here is a standard deviation of about 0.08 in the value.", "standard potential against the hydrogen electrode, in V": {"ωB97M-V": 0.44, "PBE0-D3(BJ)": 0.37, "r²SCAN-D4": 0.11}, "agreement": "The 3 methods agree in sign, and span 0.33, or 75% of ωB97M-V's value. They share the structures and the model of the water, whose errors aren't in that spread."}, {"model": "with no outer waters", "equation": "[MoO₂Cl₂(H₂O)₂] + e⁻ ⇌ [MoOCl₂(OH)₂(H₂O)]⁻", "known_error": "Against 76 potentials that were measured, or follow from measured constants, ωB97M-V's values with no outer waters were 0.47 V off on average (83% of their mean size), with a mean error of +0.43. The other methods' average misses were: PBE0-D3(BJ) 0.36, r²SCAN-D4 0.27, LC-ωPBE-D3(BJ) 0.44, CCSD(T) 0.29 (on 12). Between like-charged cases that differ only in the ion or the ligand, the 104 changes were off by 29% of their measured mean size, and 99% of the 83 of 0.2 V or more had the right sign. Within one oxidation state, the 46 changes were off by 18% of their measured mean size, and 100% of the 35 of 0.2 V or more had the right sign. The check of ωB97M-V, whose marks were 0.3 V, 50% and 85%, was missed. For the 5 with this case's charges, the mean error was +0.32, with a standard deviation of 0.23. For the 6 with this ligand, the mean error was +0.51, with a standard deviation of 0.38. Too few have this ion to give an error for those.", "standard potential against the hydrogen electrode, in V": {"ωB97M-V": 0.59, "PBE0-D3(BJ)": 0.32, "r²SCAN-D4": 0.08, "LC-ωPBE-D3(BJ)": 0.51}, "agreement": "The 4 methods agree in sign, and span 0.51, or 86% of ωB97M-V's value. They share the structures and the model of the water, whose errors aren't in that spread.", "in_another_continuum": {"ωB97M-V in C-PCM": 0.63}}], "free_energy's_parts_kJ_per_mol, with H₂ as the reductant": {"ωB97M-V energy in a vacuum": 1232.4, "ωB97M-V SMD solvation": -154.4, "the protons' cited hydration": -1112.5, "B3LYP-D4 nuclear motion, with spin and symmetry": -21.9, "total with no outer waters": -56.5, "ωB97M-V change to the model with outer waters": 13.7, "total with 12 outer waters": -42.7}, "species": [{"species": "[MoO₂Cl₂(H₂O)₂]", "spin": "singlet", "coordination_number": 6, "shape": "distorted octahedral", "opposite_each_other": ["Cl and Cl", "H₂O and O", "H₂O and O"], "bonds_to_the_centre": [{"donor": "Cl", "B3LYP-D4_lengths_Å": [2.365, 2.365], "ωB97M-V_bond_orders": [0.65, 0.65]}, {"donor": "O", "B3LYP-D4_lengths_Å": [1.688, 1.688], "ωB97M-V_bond_orders": [1.85, 1.85]}, {"donor": "H₂O", "B3LYP-D4_lengths_Å": [2.355, 2.357], "ωB97M-V_bond_orders": [0.19, 0.19]}], "ωB97M-V_charges_e": {"Mo": 1.65, "Cl, on average": -0.45, "H₂O, on average": 0.12, "O, on average": -0.49}, "most_positive_proton": {"on": "O", "ωB97M-V_charge_e": 0.435, "B3LYP-D4_bond_length_Å": 0.972}, "ωB97M-V_levels_eV": {"highest filled": -11.043, "lowest empty": -1.066}, "ωB97M-V_dipole_D": 10.95, "ωB97M-V_SMD_solvation_energy_kJ_per_mol": -96.6, "B3LYP-D4_zero_point_energy_kJ_per_mol": 151.1, "symmetry_number": 2, "searched": {"relaxations by the learned potential": 264, "constitutions ranked by DFT": 13, "forms that DFT began to relax": 9}, "other_forms": [{"form": "[MoO₂Cl₂(H₂O)]", "spin": "singlet", "shape": "trigonal bipyramidal", "donors": {"Cl": 2, "O": 2, "H₂O": 1}, "free_energy_above_it_with_no_outer_waters_kJ_per_mol": {"ωB97M-V": 20.0, "PBE0-D3(BJ)": 14.7, "r²SCAN-D4": 20.5, "LC-ωPBE-D3(BJ)": 17.4}}], "B3LYP-D4_harmonic_wavenumbers_cm⁻¹": "77i 62i 97 121 156 168 175 184 218 245 261 262 324 334 372 380 422 583 614 941 1005 1582 1587 3735 3738 3810 3811", "B3LYP-D4_atoms_Å": "Mo 0.000 0.000 0.000; Cl 0.596 -2.234 0.499; Cl -0.308 1.792 -1.513; O -0.926 -1.131 -1.848; O 0.992 0.782 1.120; O -1.524 0.018 0.724; O 1.868 -0.281 -1.406; H -0.607 -2.027 -2.048; H -0.957 -0.668 -2.702; H 1.855 0.138 -2.283; H 2.204 -1.181 -1.550", "its_clusters_with_outer_waters": [{"hydrogen_bonds_given_to_the_outer_waters": 4, "hydrogen_bonds_taken_from_them": 3, "ωB97M-V_charge_on_them_e": 0.22, "B3LYP-D4_bonds_to_the_centre_Å": {"Cl": [2.377, 2.403], "O": [1.694, 1.694], "H₂O": [2.253, 2.288]}, "ωB97M-V_chemical_potential_less_that_with_no_outer_waters_kJ_per_mol": 8.1}], "the_first_cluster's_B3LYP-D4_atoms_Å": "Mo 0.000 0.000 0.000; Cl 1.482 -1.775 0.549; Cl -1.204 1.537 -1.400; O -0.835 -1.514 -1.499; O 0.801 1.195 0.894; O -1.301 -0.462 0.981; O 1.436 0.189 -1.726; H -1.119 -2.381 -1.080; H -0.329 -1.745 -2.322; H 1.052 0.444 -2.609; H 2.042 -0.580 -1.936; O -4.331 -3.283 -1.011; H -4.120 -2.510 -1.591; H -4.733 -3.940 -1.599; O 5.716 1.223 -1.908; H 5.909 0.797 -1.059; H 4.833 1.656 -1.787; O -3.480 -1.097 -2.439; H -2.535 -1.123 -2.172; H -3.470 -1.224 -3.400; O 2.722 2.344 -4.545; H 3.449 1.941 -5.044; H 2.006 1.671 -4.549; O 5.019 -0.597 -3.822; H 4.689 -0.067 -4.564; H 5.318 0.066 -3.147; O 2.504 4.512 -0.193; H 2.740 3.768 -0.791; H 1.540 4.415 -0.039; O 0.534 -2.106 -3.768; H 0.339 -2.911 -4.270; H 1.467 -2.182 -3.453; O 3.230 2.359 -1.827; H 2.624 1.623 -1.598; H 3.096 2.457 -2.801; O 0.580 0.577 -4.249; H -0.302 0.957 -4.377; H 0.471 -0.400 -4.328; O -0.276 4.254 0.292; H -0.765 4.998 -0.092; H -0.593 3.475 -0.200; O -1.720 -3.730 -0.353; H -2.687 -3.687 -0.573; H -1.399 -4.545 -0.767; O 2.964 -1.806 -2.595; H 3.742 -1.400 -3.070; H 3.330 -2.451 -1.970"}, {"species": "[MoOCl₂(OH)₂(H₂O)]⁻", "spin": "doublet", "spins_tried": ["doublet"], "ωB97M-V_⟨S²⟩": 0.757, "coordination_number": 6, "shape": "distorted octahedral", "opposite_each_other": ["Cl and OH", "Cl and OH", "H₂O and O"], "bonds_to_the_centre": [{"donor": "Cl", "B3LYP-D4_lengths_Å": [2.451, 2.454], "ωB97M-V_bond_orders": [0.54, 0.53]}, {"donor": "O", "B3LYP-D4_lengths_Å": [1.685], "ωB97M-V_bond_orders": [1.88]}, {"donor": "OH", "B3LYP-D4_lengths_Å": [1.951, 1.959], "ωB97M-V_bond_orders": [0.72, 0.7]}, {"donor": "H₂O", "B3LYP-D4_lengths_Å": [2.5], "ωB97M-V_bond_orders": [0.14]}], "ωB97M-V_charges_e": {"Mo": 1.61, "Cl, on average": -0.59, "H₂O": 0.08, "OH, on average": -0.47, "O": -0.56}, "ωB97M-V_spin_on_the_centre": 0.98, "most_positive_proton": {"on": "O", "ωB97M-V_charge_e": 0.419, "B3LYP-D4_bond_length_Å": 0.971}, "ωB97M-V_levels_eV": {"highest filled": -8.741, "lowest empty": -0.11}, "ωB97M-V_dipole_D": 5.51, "ωB97M-V_SMD_solvation_energy_kJ_per_mol": -251.0, "B3LYP-D4_zero_point_energy_kJ_per_mol": 147.3, "symmetry_number": 1, "searched": {"relaxations by the learned potential": 264, "constitutions ranked by DFT": 19, "forms that DFT began to relax": 14}, "other_forms": [{"form": "[MoOCl₂(OH)₂]⁻", "spin": "doublet", "shape": "trigonal bipyramidal", "donors": {"Cl": 2, "OH": 2, "O": 1}, "free_energy_above_it_with_no_outer_waters_kJ_per_mol": {"ωB97M-V": -5.2, "PBE0-D3(BJ)": -10.6, "r²SCAN-D4": -4.2, "LC-ωPBE-D3(BJ)": -7.7}}], "B3LYP-D4_harmonic_wavenumbers_cm⁻¹": "102 111 131 148 155 167 192 211 242 254 264 280 302 347 386 483 522 548 592 775 795 972 1587 3743 3745 3760 3818", "B3LYP-D4_atoms_Å": "Mo 0.000 0.000 0.000; Cl -0.123 -2.046 1.343; Cl 1.606 -1.033 -1.541; O -1.461 -1.450 -1.419; O -1.762 0.463 0.697; O -0.433 1.250 -1.444; O 1.097 0.835 0.970; H -2.167 1.213 0.229; H -1.872 -2.149 -0.884; H 0.175 1.201 -2.200; H -0.928 -1.927 -2.076", "forms_compared_with_outer_waters": {"about": "Each is from its own search, and as DFT left it. Their free energies are by ωB97M-V and the learned potential's vibrations, and are unsure by about 10 kJ/mol. ", "forms": [{"form": "[MoOCl₂(OH)₂(H₂O)]⁻", "spin": "doublet", "shape": "octahedral", "donors": {"Cl": 2, "H₂O": 1, "OH": 2, "O": 1}, "free_energy_kJ_per_mol": 0}, {"form": "[MoOCl₂(OH)₂]⁻", "spin": "doublet", "shape": "trigonal bipyramidal", "donors": {"Cl": 2, "OH": 2, "O": 1}, "free_energy_kJ_per_mol": 2}]}, "its_clusters_with_outer_waters": [{"hydrogen_bonds_given_to_the_outer_waters": 3, "hydrogen_bonds_taken_from_them": 5, "ωB97M-V_charge_on_them_e": -0.12, "B3LYP-D4_bonds_to_the_centre_Å": {"Cl": [2.469, 2.479], "O": [1.684], "OH": [1.939, 1.947], "H₂O": [2.467]}, "ωB97M-V_chemical_potential_less_that_with_no_outer_waters_kJ_per_mol": 14.8}], "the_first_cluster's_B3LYP-D4_atoms_Å": "Mo 0.000 0.000 0.000; Cl 0.395 -1.853 1.599; Cl -0.191 -1.653 -1.824; O -2.305 -0.822 0.310; O -0.561 1.069 1.527; O -0.917 1.293 -1.116; O 1.627 0.371 -0.226; H -1.165 1.832 1.367; H -2.502 -1.211 1.201; H -1.276 1.063 -2.008; H -2.543 -1.515 -0.326; O -3.820 2.955 -2.084; H -4.041 2.343 -1.348; H -3.040 3.443 -1.737; O -1.443 3.938 -0.880; H -1.793 3.934 0.033; H -1.142 2.999 -0.985; O -1.524 0.316 3.900; H -2.066 -0.469 3.671; H -1.096 0.560 3.033; O -2.893 2.652 4.255; H -3.812 2.479 4.509; H -2.464 1.760 4.209; O -2.912 -1.842 2.770; H -3.856 -2.002 2.928; H -2.477 -2.696 2.930; O -4.138 1.256 0.119; H -4.988 0.926 0.446; H -3.522 0.486 0.147; O -2.281 1.106 -3.510; H -2.726 0.234 -3.430; H -2.903 1.755 -3.105; O 0.549 0.057 5.636; H -0.255 0.094 5.055; H 0.477 -0.782 6.115; O -2.562 3.064 1.530; H -3.224 2.473 1.107; H -2.733 3.000 2.499; O -3.192 -1.524 -3.109; H -2.327 -1.719 -2.699; H -3.823 -1.567 -2.374; O 2.505 2.448 2.481; H 2.450 1.540 2.868; H 3.089 2.934 3.080; O 2.335 -0.102 3.533; H 1.752 -0.054 4.330; H 1.821 -0.643 2.902"}], "run_times": ["a search by a learned potential (OrbMol-v2, with a cheap continuum), with single points by B3LYP-D4 in C-PCM water in PySCF, 2 runs (3 to 14 atoms): 18 to 98 s each on 8 vCPUs (AMD EPYC).", "relaxation of the likeliest forms by B3LYP-D4 in C-PCM water, in PySCF, 3 runs (11 atoms): 157 to 375 s each on 8 vCPUs (AMD EPYC).", "a search by a learned potential (OrbMol-v2, with a cheap continuum), with single points and forces by B3LYP-D4 in C-PCM water in PySCF, 2 runs (14 atoms): 151 to 355 s each on 8 vCPUs (AMD EPYC).", "relaxation of the likeliest forms by B3LYP-D4 in C-PCM water, in PySCF, 2 runs (3 to 8 atoms): 17 to 177 s each on 4 vCPUs (AMD EPYC).", "vibrations by B3LYP-D4 in C-PCM water, in PySCF, 4 runs (2 to 8 atoms): 5 to 259 s each on 4 vCPUs (AMD EPYC, Intel Xeon).", "def2-TZVPD single points in PySCF, in four functionals in SMD water, and in ωB97M-V also in C-PCM and a vacuum, 10 runs (2 to 11 atoms): 5 to 462 s each on 4 vCPUs (AMD EPYC, Intel Xeon).", "vibrations by B3LYP-D4 in C-PCM water, in PySCF, 2 runs (11 atoms): 151 to 214 s each on 16 vCPUs (AMD EPYC).", "a search for forms with more bound waters by a learned potential (OrbMol-v2, with a cheap continuum), with single points by B3LYP-D4 in C-PCM water in PySCF (14 atoms): 38 s on 8 vCPUs (Intel Xeon).", "a search of outer waters by a learned potential (OrbMol-v2, with a cheap continuum), 3 runs (44 to 47 atoms): 484 to 804 s each on 32 vCPUs (AMD EPYC, Intel Xeon).", "relaxation with outer waters by B3LYP-D4 in C-PCM water, in PySCF, 6 runs (44 to 47 atoms): 691 to 1,715 s each on 16 vCPUs (AMD EPYC, Intel Xeon).", "a search of outer waters by a learned potential (OrbMol-v2, with a cheap continuum), with a closed-shell stand-in for the centre, 3 runs (44 to 47 atoms): 943 to 1,043 s each on 32 vCPUs (AMD EPYC).", "vibrations with outer waters by B3LYP-D4 in C-PCM water, in PySCF, 5 runs (47 atoms): 1,235 to 1,840 s each on 32 vCPUs (AMD EPYC, Intel Xeon).", "def2-TZVPD single points in PySCF, in three functionals in SMD water, 3 runs (44 to 47 atoms): 1,092 to 1,355 s each on 16 vCPUs (AMD EPYC, Intel Xeon).", "a search by a learned potential (OrbMol-v2, with a cheap continuum and a closed-shell stand-in for the centre), with single points and forces by B3LYP-D4 in C-PCM water in PySCF (14 atoms): 385 s on 8 vCPUs (AMD EPYC).", "relaxation by B3LYP-D4 in C-PCM water, in PySCF (2 atoms): 17 s on 4 vCPUs (AMD EPYC)."]}